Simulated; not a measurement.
{"formula": "SrNbO3", "space_group": "Pnma", "property": "core-level shift in X-ray photoemission", "of": {"line": "Sr 3d", "reference": "strontium, in space group 225"}, "method": {"name": "r²SCAN without spin–orbit coupling, with a core electron lifted to the Fermi level on one atom in a supercell of 40 atoms, and the valence electrons relaxed (ΔSCF). Our own script subtracts the reference crystal's result", "program": "VASP 6.6.1", "known_error": "In our tests on 43 lines of metals it missed the measured shifts by 0.3 eV on average, and Pd's and Pt's in intermetallics were about 0.6 too high."}, "notes": ["A positive shift is a higher binding energy than the reference's. The initial-state part is from the level's depth in the ground state, and the screening part is positive where the hole is screened less well than in the reference. Satellites, vibrations and surfaces are left out.", "The level's depth is from the crystal's own cell, and the screening part from two runs of the supercell with the same settings, with the hole and without. There the hole's atom is a species of its own, and the others may have softer PAW files.", "The reference was calculated at its measured structure."], "values": {"binding_energy_from_the_fermi_level_eV": 134.89, "binding_energy_shift_eV": 0.69, "initial_state_part_eV": -0.25, "screening_part_eV": 0.94, "counted_from": "the Fermi level", "reference_counted_from": "the Fermi level"}, "structure": {"cell": {"a": 5.687, "b": 8.08, "c": 5.692}, "sites": [["Sr", "4c", 0.012, 0.25, 0.5003], ["Nb", "4a", 0, 0, 0], ["O", "4c", 0.4965, 0.25, 0.4683], ["O", "8d", 0.2241, 0.516, 0.2759]], "relaxed_in": "r²SCAN", "starting_structure": "a measured one from the Crystallography Open Database"}, "ground_state": {"method": "r²SCAN", "program": "our DFT code", "energy_above_hull_meV_per_atom": 0, "magnetic_order": "none"}, "run_times": {"this_property": ["VASP, r²SCAN ground state with its core levels, 2 runs: 19 s (1 atom, 16×16×16 k-mesh) and 6.5 min (20 atoms, 350 k-points) on 16 vCPUs (AMD EPYC).", "VASP, r²SCAN ΔSCF core-level binding energy from a ground state and a core-hole run, 2 runs: 11 min (40 atoms, 48 k-points) and 13 min (27 atoms, 16 k-points) on 16 vCPUs.", "Together these used 8.3 vCPU-hours.", "Its runs, timed or not, include those on its reference."]}}